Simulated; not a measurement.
{"material": "amorphous SiO₂/largely crystalline HfO₂ with an oxide layer of 75% Yb and 25% Ti", "family": "dipole layers between amorphous silica and largely crystalline hafnia", "design": {"dopant": "Ti", "codopant": "Yb", "share": 75}, "added_cations_1e14_per_cm2": {"Ti": 1.81, "Yb": 5.44}, "method": "Learned potentials made this structure. NEP89 quenched the two films, and PET-MAD relaxed them, and then, with every mass set to 25 u, melted the middle of the stack at 5000 K, held it at 3200 K for 4.5 ps, cooled it to 1400 K in 9 ps and then to 100 K, and relaxed it. r²SCAN in VASP at 420 eV (PAW, Γ point, dipole correction) then relaxed it for up to 12 steps, towards 0.12 eV/Å. Atoms tagged 0 stayed where the potentials put them, and those tagged 2 moved as one body. A threshold shift is the vacuum step of a blank, which is the same stack with a layer of HfO₂, less this stack's. The learned potential is poor for open 4f shells, so it melted Lu in place of Yb, and only the DFT relaxation tells the two apart. There Yb is trivalent, with its 4f electrons held in the core, so their levels are left out of the gap. Our DFT code has no PAW file of Eu, Gd or Yb with 4f in the core, so VASP calculated these cells. The undoped ones are our DFT code's.", "check_against_measurements": "This method missed its check: for six elements, differences between mean shifts were 0.32 V off, where 0.25 was allowed and predicting no change gives 0.44. That supports a large change's direction, and not its size. The other quantities are unchecked. Measured with Ti alone, in other stacks: about +0.25 V for 1 nm of its oxide (Maeng et al., Applied Physics Letters 96, 082905, 2010). No measured shift was compared for Yb.", "limits": "There is no silicon channel, gate metal or fixed charge, and the layer was put at the interface by hand. The potentials have no explicit long-range electrostatics. PET-MAD's energies favour large dipoles more than r²SCAN's do, so it probably exaggerates differences between layers. The slab's free faces can set its gap. The melt's height is fixed by an assumed volume for each oxide, which the added thickness mostly repeats.", "note": "This is one small glass. Its step scatters from glass to glass by 0.6 to 1.2 V, depending on the layer, so only the mean of many is a prediction. A state's shares are of its weight inside VASP's PAW spheres, and another division would give other shares.", "zero_of_the_shifts": "The blank only adds HfO₂ to HfO₂, which should shift nothing, yet its vacuum step lies 0.26 ± 0.05 V from that of the stack with no layer, for an unknown cause. So the zero of these shifts is unsure by about that much, and those from the blank were mostly more negative than the measured ones. This layer's mean shift is negative from the blank and positive from the stack with no layer, so the calculation doesn't show which way it moves a threshold.", "threshold_shift_of_all_cells_V": {"mean": -0.137, "standard_error": 0.068, "cells": 126, "mean_from_the_stack_with_no_layer": 0.123}, "r2SCAN": {"vacuum_step_hafnia_less_silica_eV": -2.011, "slab_gap_eV": 2.857, "highest_filled_state_shares": {"O": 0.91, "Si": 0.01, "Hf": 0.0, "Ti": 0.0, "Yb": 0.08}, "lowest_empty_state_shares": {"O": 0.1, "Si": 0.0, "Hf": 0.03, "Ti": 0.86, "Yb": 0.01}, "threshold_shift_V": 0.642, "largest_force_left_eV_per_angstrom": 0.234, "dopants": {"Ti": {"effective_coordination_number": 5.61, "oxygen_bond_angstrom": 1.964, "share_of_its_oxygens_on_Si": 0.5, "share_of_its_oxygens_on_Hf": 0.58}, "Yb": {"effective_coordination_number": 5.15, "oxygen_bond_angstrom": 2.194, "share_of_its_oxygens_on_Si": 0.52, "share_of_its_oxygens_on_Hf": 0.56}}, "Si_O_Si_bridges": 40, "oxygens_on_one_Si": 16, "O_O_bonds": 0}, "structure_from_the_learned_potentials": {"cell_angstrom": [10.5, 10.5, 29.0], "elements": "O O Si O O O O Si Si O O Si O O O Si O O Si Si Si O O Si O O O Si O O Si Si O O O O O Si Si O O O Si Si O O Si O O Si O O O O O O O O O Si O Si Si O O O O Si Si O O Si Hf O O O Hf Hf O O O Hf O Hf O Hf Hf O O Hf Hf O O O O Hf O O O O Hf Hf O Hf Hf O O O O O O O O O Hf Hf Hf Hf O O O O O Hf O O Hf O O O O Hf O O O Hf Hf O O O Hf O O O Ti O Yb O Yb O Ti Yb O O O O O Yb O O O O Yb O Yb", "tags": "100010111010110001101101111100110011101101010001000101011110010100001000112212121111212222222122211212122112112211121222122111111112122211221221111111111111111111111", "positions_angstrom": [[6.61, 1.145, 10.761], [0.514, 7.755, 8.082], [7.578, 5.099, 6.12], [5.448, 2.96, 7.475], [7.415, 9.065, 12.921], [6.96, 9.418, 5.903], [0.16, 3.205, 9.609], [7.586, 2.337, 11.31], [2.671, 0.492, 9.6], [1.35, 4.02, 5.536], [8.245, 9.599, 10.314], [0.034, 3.964, 6.52], [1.19, 0.97, 10.094], [3.884, 4.1, 14.46], [3.249, 5.728, 5.766], [6.077, 6.374, 8.374], [7.47, 6.648, 5.547], [9.719, 6.574, 9.655], [10.226, 1.672, 9.904], [3.808, 7.034, 6.53], [5.768, 4.483, 10.625], [7.876, 7.053, 11.354], [5.039, 7.69, 5.702], [1.614, 7.464, 16.654], [9.12, 1.822, 11.096], [5.986, 9.088, 10.515], [0.485, 6.857, 15.555], [0.522, 0.293, 13.63], [6.71, 7.757, 7.807], [0.316, 5.029, 7.712], [6.852, 10.35, 9.795], [9.418, 6.411, 11.244], [4.504, 6.445, 7.904], [2.979, 3.756, 7.607], [5.363, 1.482, 15.004], [10.148, 7.116, 12.476], [1.741, 3.65, 11.726], [4.164, 3.02, 8.432], [7.377, 8.594, 11.32], [2.217, 0.323, 13.462], [4.05, 3.232, 5.284], [1.487, 5.536, 9.869], [5.555, 2.891, 5.868], [3.637, 0.474, 12.529], [9.461, 0.794, 8.714], [3.743, 1.508, 8.84], [9.966, 0.881, 7.185], [7.169, 3.654, 10.456], [0.534, 10.145, 6.872], [2.902, 4.169, 6.016], [2.411, 9.718, 8.612], [5.985, 5.951, 9.933], [6.595, 4.036, 5.356], [0.145, 1.85, 13.548], [0.008, 2.388, 6.908], [0.511, 4.572, 17.058], [4.038, 2.043, 12.778], [5.411, 4.423, 12.225], [9.826, 4.819, 11.463], [0.559, 6.25, 8.723], [9.084, 4.483, 5.955], [0.055, 5.242, 15.618], [1.488, 8.949, 7.526], [4.56, 3.785, 9.792], [8.576, 0.774, 6.375], [6.12, 1.372, 5.693], [6.996, 5.216, 7.656], [7.029, 0.372, 6.629], [0.725, 4.296, 10.709], [2.605, 8.134, 6.64], [6.599, 0.377, 8.254], [6.583, 7.89, 6.183], [0.113, 0.297, 19.716], [6.291, 3.803, 15.456], [6.577, 5.563, 23.708], [1.658, 0.315, 21.902], [4.081, 3.637, 19.525], [2.769, 9.062, 22.184], [7.386, 9.047, 20.124], [9.434, 3.813, 21.704], [5.565, 7.05, 18.592], [9.016, 0.302, 16.349], [4.105, 1.142, 17.302], [9.11, 3.743, 19.547], [4.134, 2.065, 23.673], [6.439, 10.226, 14.42], [0.182, 0.311, 23.29], [4.188, 0.315, 21.708], [9.383, 2.064, 23.664], [2.772, 2.064, 22.193], [8.018, 5.562, 22.18], [9.381, 5.567, 23.66], [6.578, 9.058, 23.709], [7.898, 3.59, 18.006], [1.325, 2.063, 23.716], [5.433, 0.309, 23.293], [4.185, 3.812, 21.709], [10.487, 8.886, 19.95], [5.314, 9.364, 15.853], [6.904, 3.81, 21.902], [1.16, 2.418, 17.309], [5.432, 7.31, 23.287], [0.092, 2.411, 19.169], [5.432, 3.811, 23.294], [8.02, 2.062, 22.186], [8.235, 5.608, 20.092], [3.447, 9.07, 20.051], [1.655, 3.813, 21.903], [0.847, 7.227, 18.1], [3.018, 5.411, 19.945], [9.432, 7.311, 21.697], [6.905, 0.311, 21.899], [1.697, 0.52, 18.433], [0.031, 10.1, 15.088], [5.787, 2.282, 16.886], [0.18, 3.812, 23.292], [6.468, 8.251, 17.074], [2.768, 5.564, 22.187], [1.324, 5.565, 23.71], [9.436, 0.316, 21.702], [9.885, 2.106, 16.33], [4.183, 7.31, 21.703], [6.577, 2.059, 23.713], [3.74, 0.414, 19.166], [8.123, 2.016, 20.159], [2.994, 2.065, 20.124], [7.143, 0.478, 19.287], [2.545, 3.737, 18.154], [0.171, 5.341, 19.557], [9.108, 0.06, 18.438], [5.505, 9.701, 18.677], [0.18, 7.312, 23.284], [8.279, 7.228, 17.832], [1.651, 7.313, 21.892], [4.135, 9.06, 23.659], [8.018, 9.061, 22.179], [5.367, 8.174, 20.07], [8.018, 1.014, 14.768], [6.902, 7.312, 21.891], [1.326, 9.059, 23.709], [9.582, 7.161, 19.428], [9.384, 9.063, 23.654], [4.133, 5.565, 23.664], [5.109, 4.078, 17.791], [1.709, 5.439, 18.555], [10.332, 9.818, 12.611], [3.375, 0.044, 15.577], [7.312, 2.671, 12.895], [9.447, 8.427, 13.857], [5.466, 1.825, 19.314], [5.329, 3.243, 13.676], [9.024, 2.951, 14.357], [2.14, 1.878, 15.696], [0.593, 4.309, 14.452], [7.114, 0.843, 17.282], [2.715, 6.252, 16.914], [4.642, 10.044, 13.366], [7.52, 5.299, 16.929], [6.033, 6.634, 16.042], [3.395, 0.074, 11.001], [8.942, 5.069, 15.419], [7.894, 9.074, 15.691], [2.069, 3.021, 13.651], [2.293, 8.82, 16.238], [4.436, 5.266, 16.132]]}, "structure_after_r2SCAN": {"cell_angstrom": [10.5, 10.5, 29.0], "elements": "O O Si O O O O Si Si O O Si O O O Si O O Si Si Si O O Si O O O Si O O Si Si O O O O O Si Si O O O Si Si O O Si O O Si O O O O O O O O O Si O Si Si O O O O Si Si O O Si Hf O O O Hf Hf O O O Hf O Hf O Hf Hf O O Hf Hf O O O O Hf O O O O Hf Hf O Hf Hf O O O O O O O O O Hf Hf Hf Hf O O O O O Hf O O Hf O O O O Hf O O O Hf Hf O O O Hf O O O Ti O Yb O Yb O Ti Yb O O O O O Yb O O O O Yb O Yb", "tags": "100010111010110001101101111100110011101101010001000101011110010100001000112212121111212222222122211212122112112211121222122111111112122211221221111111111111111111111", "positions_angstrom": [[6.766, 1.063, 10.745], [0.514, 7.755, 8.082], [7.578, 5.099, 6.12], [5.448, 2.96, 7.475], [7.772, 9.127, 12.783], [6.96, 9.418, 5.903], [0.231, 3.192, 9.556], [7.689, 2.34, 11.158], [2.726, 0.468, 9.585], [1.35, 4.02, 5.536], [8.356, 9.469, 10.145], [0.034, 3.964, 6.52], [1.26, 0.955, 10.1], [4.226, 4.156, 14.345], [3.249, 5.728, 5.766], [6.077, 6.374, 8.374], [7.47, 6.648, 5.547], [9.699, 6.464, 9.638], [10.314, 1.656, 9.868], [3.808, 7.034, 6.53], [5.86, 4.487, 10.531], [7.949, 6.958, 11.382], [5.039, 7.69, 5.702], [2.023, 7.666, 16.297], [9.235, 1.83, 11.081], [6.105, 9.032, 10.535], [0.923, 7.035, 15.176], [0.958, 0.341, 13.418], [6.71, 7.757, 7.807], [0.316, 5.029, 7.712], [6.944, 10.27, 9.748], [9.483, 6.318, 11.236], [4.504, 6.445, 7.904], [2.979, 3.756, 7.607], [5.812, 1.659, 14.766], [10.292, 7.084, 12.367], [1.971, 3.629, 11.523], [4.164, 3.02, 8.432], [7.539, 8.524, 11.251], [2.64, 0.367, 13.313], [4.05, 3.232, 5.284], [1.527, 5.577, 9.847], [5.555, 2.891, 5.868], [4.022, 0.526, 12.343], [9.461, 0.794, 8.714], [3.743, 1.508, 8.84], [9.966, 0.881, 7.185], [7.223, 3.6, 10.252], [0.534, 10.145, 6.872], [2.902, 4.169, 6.016], [2.411, 9.718, 8.612], [6.042, 5.981, 9.923], [6.595, 4.036, 5.356], [0.599, 1.898, 13.259], [0.008, 2.388, 6.908], [0.936, 4.781, 16.694], [4.402, 2.103, 12.551], [5.633, 4.532, 12.13], [9.945, 4.722, 11.501], [0.559, 6.25, 8.723], [9.084, 4.483, 5.955], [0.497, 5.407, 15.224], [1.488, 8.949, 7.526], [4.603, 3.807, 9.769], [8.576, 0.774, 6.375], [6.12, 1.372, 5.693], [6.996, 5.216, 7.656], [7.029, 0.372, 6.629], [0.851, 4.268, 10.636], [2.605, 8.134, 6.64], [6.599, 0.377, 8.254], [6.583, 7.89, 6.183], [0.598, 0.505, 19.355], [6.696, 4.015, 15.186], [7.048, 5.803, 23.315], [2.13, 0.555, 21.509], [4.529, 3.891, 19.16], [3.24, 9.302, 21.791], [7.902, 9.263, 19.739], [9.906, 4.053, 21.311], [5.991, 7.308, 18.266], [9.457, 0.582, 16.031], [4.556, 1.356, 17.003], [9.57, 3.974, 19.173], [4.606, 2.305, 23.28], [6.888, 10.412, 14.184], [0.654, 0.552, 22.896], [4.66, 0.556, 21.315], [9.855, 2.304, 23.271], [3.243, 2.305, 21.8], [8.49, 5.802, 21.787], [9.853, 5.808, 23.267], [7.05, 9.298, 23.316], [8.37, 3.803, 17.65], [1.797, 2.303, 23.323], [5.905, 0.549, 22.9], [4.657, 4.052, 21.316], [10.929, 9.107, 19.558], [5.766, 9.579, 15.64], [7.376, 4.05, 21.508], [1.582, 2.652, 16.969], [5.904, 7.55, 22.894], [0.544, 2.632, 18.813], [5.904, 4.051, 22.901], [8.492, 2.302, 21.793], [8.678, 5.832, 19.729], [3.885, 9.313, 19.704], [2.127, 4.053, 21.51], [1.231, 7.435, 17.721], [3.454, 5.642, 19.582], [9.904, 7.552, 21.304], [7.376, 0.551, 21.506], [2.169, 0.746, 18.108], [0.441, 10.24, 14.896], [6.21, 2.505, 16.638], [0.652, 4.053, 22.899], [6.94, 8.404, 16.749], [3.24, 5.804, 21.794], [1.796, 5.805, 23.317], [9.908, 0.556, 21.308], [10.337, 2.35, 15.956], [4.654, 7.55, 21.31], [7.049, 2.299, 23.32], [4.202, 0.662, 18.846], [8.572, 2.269, 19.79], [3.459, 2.319, 19.764], [7.629, 0.717, 18.929], [3.002, 3.966, 17.779], [0.595, 5.574, 19.185], [9.569, 0.325, 18.1], [5.971, 9.993, 18.426], [0.652, 7.552, 22.891], [8.732, 7.372, 17.439], [2.123, 7.553, 21.499], [4.607, 9.3, 23.266], [8.49, 9.301, 21.786], [5.828, 8.438, 19.726], [8.485, 1.2, 14.412], [7.374, 7.552, 21.498], [1.798, 9.299, 23.316], [10.006, 7.376, 19.037], [9.856, 9.303, 23.261], [4.605, 5.805, 23.271], [5.578, 4.358, 17.487], [2.143, 5.651, 18.178], [10.776, 9.81, 12.44], [3.842, 0.203, 15.304], [7.504, 2.78, 12.716], [9.83, 8.511, 13.722], [5.941, 2.107, 18.93], [5.71, 3.321, 13.55], [9.501, 3.112, 13.854], [2.566, 2.007, 15.427], [1.073, 4.458, 14.099], [7.561, 1.094, 16.947], [3.13, 6.468, 16.579], [5.08, 10.165, 13.187], [7.964, 5.441, 16.5], [6.486, 6.832, 15.698], [3.586, 0.031, 10.892], [9.391, 5.236, 14.995], [8.336, 9.305, 15.442], [2.51, 3.078, 13.422], [2.727, 9.011, 15.904], [4.85, 5.476, 15.814]]}, "run_times": ["melt and quench of 2 cells with the learned potential PET-MAD, 64 runs (165 atoms): 2,220 to 6,643 s each on 4 vCPUs (AMD EPYC, Intel Xeon).", "r²SCAN relaxation in VASP, 127 runs (165 atoms): 1,233 to 15,288 s each on 16 vCPUs (AMD EPYC, Intel Xeon).", "HSE06 single point in VASP, 4 runs (165 atoms): 1,239 to 1,842 s each on 16 vCPUs (AMD EPYC, Intel Xeon)."]}